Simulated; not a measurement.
{"formula": "RbUOBr4", "space_group": "C2/m", "property": "effective masses", "method": {"name": "r²SCAN+rVV10 without spin–orbit coupling or phonons, as the bare bands' conductivity masses, averaged over each edge's carriers at 300 K", "program": "The DFT code and BoltzTraP2 26.3.1"}, "notes": ["The layers lie in the bc plane.", "A carrier's mass is the harmonic mean over directions.", "The distance to the next band is the least at one k-point, among the states within 0.1 eV of the edge.", "The masses are averaged over magnetic domains.", "The moments are held in their order, which a real crystal may have lost at 300 K. Another order, even of nearly the same energy, can halve or double a heavy mass.", "Values are capped at 50 mₑ. A heavier mass is only rough, and the interpolation's noise can make it far too light.", "In reality an actinide's 5f bands are much changed by spin–orbit coupling and by correlation, which are left out, so the figures for any edge that is made of them are only a rough guide.", "The remaining notes are on the crystal's structure and ground state.", "A partly filled 5f shell has several states in r²SCAN, and a calculation can end in one that is up to 0.1 eV per atom above the lowest, with another gap and another ranking of the magnetic orders.", "The ground state's moments on uranium are the spins alone, without the orbital moments that spin–orbit coupling brings. The real moments on uranium, and their order, may be quite different, or they may vanish.", "r²SCAN puts the filled 5f levels of uranium too high and the empty ones too low, so the real gap may be much wider than r²SCAN's, as it was by 1.5 to 2 eV in our tests of three dioxides.", "With spin–orbit coupling a gap in r²SCAN+rVV10 is usually too narrow, so it needn't be nearer the real one than the gap without.", "r²SCAN+rVV10 can choose the wrong magnetic order, or give one to a crystal that really has none."], "caution": "Some of these results are doubtful; see the notes after them.", "structure": {"cell": {"a": 13.442, "b": 4.124, "c": 8.132, "beta": 108.06}, "sites": [["Rb", "2a", 0, 0, 0], ["U", "2d", 0, 0.5, 0.5], ["O", "2c", 0, 0, 0.5], ["Br", "4i", 0.3499, 0, 0.1824], ["Br", "4i", 0.3541, 0, 0.6699]], "relaxed_in": "r²SCAN+rVV10", "starting_structure": "a guess, made by putting other elements into another crystal's structure, and relaxing or resizing it with learned potentials"}, "values": {"electron_mass_mₑ": 17, "electron_masses_by_direction_mₑ": {"at 14° from [101]": 14, "along b": 14, "at 15° from [10−1]": 31}, "electron_mass_within_layers_mₑ": 18, "electron_density_of_states_mass_mₑ": 13, "effective_density_of_conduction_states_at_300_K_per_cm3": 1.2e+21, "distance_to_the_next_conduction_band_of_its_spin_eV": 0.04, "hole_mass_mₑ": "over 50", "hole_masses_by_direction_mₑ": {"at 4° from a": "over 50", "at 4° from the normal to the ab plane": "over 50", "along b": "over 50"}, "hole_mass_within_layers_mₑ": "over 50", "hole_density_of_states_mass_mₑ": 31, "effective_density_of_valence_states_at_300_K_per_cm3": 4.3e+21, "distance_to_the_next_valence_band_of_its_spin_eV": 0.64}, "ground_state": {"method": "r²SCAN+rVV10", "program": "dft", "energy_above_hull_meV_per_atom": 0, "magnetic_order": "antiferromagnetic"}, "notes_on_the_results": {"notes": ["Holes: 3800 mₑ at 4° from a, 15000 at 4° from the normal to the ab plane and 18000 along b, with a harmonic mean of 7900. Within the layers the mass runs from 11000 mₑ along c to 19000 along b, with a harmonic mean of 13000. Their density-of-states mass, with all bands and valleys, is 30.6 mₑ. At the edge's own wavevector, the next band of its spin lies 0.64 eV lower. Among the states within 0.1 eV of the edge, that vertical distance is no smaller.", "HSE06 puts a band edge in another valley, so the masses may differ from these.", "The gap of these bands, 1.53 eV, is well under HSE06's, 3.19, so their edges may be other states than the real ones, or have other shapes.", "The magnetic cell is twice as large as the crystal's primitive cell. That folds the bands, so the next band can be the same one, brought from another wavevector."], "on_the_method": {"known_error": "We have no test on magnets or on bands as narrow as its electrons' and holes', whose masses depend strongly on the functional, and whose real carriers often hop as small polarons."}}, "run_times": {"this_property": ["r²SCAN+rVV10 single point with band energies, 4 runs (14 atoms, 120 k-points, spin-polarised): from 49 s (bands at 164 k-points) to 55 s (bands at 76 k-points) on 16 vCPUs, summing to 3.5 min.", "BoltzTraP2, band interpolation and Boltzmann transport (14 atoms, 16 bands, 200 irreducible k-points): 6 s on 4 vCPUs (Intel Xeon).", "Together these used 56 vCPU-minutes."]}}